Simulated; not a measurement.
{"formula": "GaGeSe", "space_group": "R-3m", "property": "large polarons", "method": {"name": "r²SCAN+rVV10, by Fröhlich's model and Feynman's solution of it, from the band masses, the Born charges and the vibrations at Γ, with the response to a field in r²SCAN", "program": "dft", "known_error": "In our tests on six simple semiconductors and halides, the electrons' coupling lay within 20% of the value that follows from measurements in five (listed by Devreese, arXiv:cond-mat/0004497) and was half of it in CuCl (whose measured phonon we took from memory), and holes, edges of d or f bands and compounds of Pb, Bi or Po weren't tested."}, "notes": ["Spin–orbit coupling is left out. Where an edge is made of the levels of Se, other than s levels, it can change that carrier's mass severalfold, and the other values change with the mass.", "Masses are in electron masses, at the polar phonons' energy from each band edge, and α is the Fröhlich coupling. The model leaves out short-range forces, which can trap a carrier whatever its α.", "Here k is in the reciprocal vectors of the cell that is given."], "caution": "Some of these results are doubtful; see the notes after them.", "structure": {"cell": {"a": 3.865, "c": 33.489}, "sites": [["Ga", "6c", 0, 0, 0.2519], ["Ge", "6c", 0, 0, 0.1796], ["Se", "6c", 0, 0, 0.382]], "relaxed_in": "r²SCAN+rVV10", "starting_structure": "a calculated one, made by putting other elements into a structure from the Materials Project or the Crystallography Open Database and relaxing it with the learned potential PET-OMat"}, "values": {"electron_frohlich_coupling": 0.141, "electron_polaron_binding_meV": 3.9, "electron_polaron_mass_m_e": 0.1, "hole_frohlich_coupling": 0.273, "hole_polaron_binding_meV": 7.6, "hole_polaron_mass_m_e": 0.21, "mean_longitudinal_polar_phonon_meV": 28}, "ground_state": {"method": "r²SCAN+rVV10", "program": "dft", "energy_above_hull_meV_per_atom": 8, "magnetic_order": "none"}, "notes_on_the_results": {"notes": ["ε∞ is 8.83 and ε₀ is 10.8, and 1/ε∞ − 1/ε₀, as a mean over directions, is 0.0200. The longitudinal polar modes that screen most lie at about 27 meV.", "Electrons, at the zone-boundary point k = (0, 0, 1.5): the conductivity mass is 0.098, and α uses ⟨√m⟩² = 0.10. Summed over the polar modes, α is 0.14, and with a mean phonon of 28 meV the length √(ħ/2mω) is 37.1 Å. The polaron is bound by 3.9 meV, and its mass is 0.10.", "Holes, at the zone-boundary point k = (0, 0, 1.5): the conductivity mass is 0.20, and α uses ⟨√m⟩² = 0.32. Summed over the polar modes, α is 0.27, and with a mean phonon of 28 meV the length √(ħ/2mω) is 20.5 Å. The polaron is bound by 7.6 meV, and its mass is 0.21. With the band's anisotropy, the coupling is taken to add to the polaron's mass as α = 0.43 would in a round band. By direction and band, the masses run from about 0.060 to 1.1 or more, so one mass stands for them only roughly.", "With so narrow a calculated gap, ε∞ and a light band's mass can be far off, and the polarons' values with them.", "The remaining notes are on the crystal's structure and ground state.", "At its size, the gap in r²SCAN+rVV10 is typically 20 to 40% too narrow, by our tests, and can be under half the real one."]}, "run_times": {"this_property": ["r²SCAN+rVV10 finite-difference Γ-point phonons with their ground state (6 atoms, 338 k-points): 27 s on 16 vCPUs (AMD EPYC).", "r²SCAN DFPT permittivity and Born charges with their ground state (6 atoms, 338 k-points, further k-points of its own for the field's response): 2.3 min on 4 vCPUs (Intel Xeon Platinum 8488C).", "r²SCAN+rVV10 single point with band energies (6 atoms, 169 k-points, bands at 56 k-points): 12 s on 4 vCPUs (AMD EPYC).", "Together these used 17 vCPU-minutes."]}}